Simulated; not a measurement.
{"formula": "V4O3F9", "space_group": "P1", "property": "refractive index and optical absorption", "method": {"name": "r²SCAN+U by independent particles, moved to HSE06's gap, without excitons, local fields, phonons or spin–orbit coupling", "program": "dft", "known_error": "We have no test on magnets, and in our tests on 54 other crystals with direct gaps over 1.2 eV, it missed the refractive index measured below the gap by 3% on average."}, "notes": ["The onsets share the error of HSE06's gap. In our tests on seven magnetic oxides of Ti or V, HSE06's gap was 0.9 to 2.2 eV wider than the measured one.", "Coordinates of k are in the reciprocal axes of the conventional cell.", "The remaining notes are on the crystal's structure and ground state.", "In our tests on five chlorides and bromides, the gap in r²SCAN with a U was up to 1.5 eV too narrow. We have tested no fluoride, whose gap may be several eV too narrow.", "r²SCAN+U can choose the wrong magnetic order, or give one to a crystal that really has none."], "caution": "Some of these results are doubtful; see the notes after them.", "values": {"refractive_index_at_long_wavelengths": 1.9, "electronic_permittivity": 3.63, "refractive_index_at_589_nm": 2.04, "refractive_index_at_589_nm_by_polarisation": {"at 48° from a": 1.71, "at 42° from a": 1.97, "at 35° from c": 2.38}, "birefringence_at_long_wavelengths": 0.499, "birefringence_at_589_nm": 0.676, "abbe_number": 6.5, "onset_of_direct_absorption_at_1_per_μm_eV": 2.91, "onset_above_band_gap_eV": 0.3, "onset_of_direct_absorption_at_10_per_μm_eV": 3.07, "direct_absorption_at_589_nm_per_μm": 0, "efficiency_of_an_ideal_solar_cell_0.5_μm_thick_by_direct_absorption_percent": 5.2}, "structure": {"cell": {"a": 5.168, "b": 5.282, "c": 8.854, "alpha": 74.16, "beta": 90.03, "gamma": 61.13}, "sites": [["V", "1a", 0, 0, 0], ["V", "1a", 0.2292, 0.4534, 0.748], ["V", "1a", 0.4824, 0.9823, 0.5044], ["V", "1a", 0.7366, 0.5056, 0.2629], ["O", "1a", 0.1441, 0.2164, 0.9248], ["O", "1a", 0.2711, 0.2501, 0.6298], ["O", "1a", 0.6928, 0.7151, 0.3772], ["F", "1a", 0.1657, 0.2303, 0.3263], ["F", "1a", 0.1883, 0.7216, 0.8801], ["F", "1a", 0.2972, 0.7485, 0.5872], ["F", "1a", 0.3136, 0.7106, 0.1774], ["F", "1a", 0.6481, 0.2365, 0.8367], ["F", "1a", 0.6731, 0.2127, 0.4256], ["F", "1a", 0.7763, 0.2222, 0.1374], ["F", "1a", 0.801, 0.7342, 0.6811], ["F", "1a", 0.8101, 0.7375, 0.079]], "relaxed_in": "r²SCAN+U (U = 1 eV on V)", "starting_structure": "a calculated one from the Materials Project"}, "ground_state": {"method": "r²SCAN+U", "program": "dft", "energy_above_hull_meV_per_atom": 1, "magnetic_order": "ferromagnetic", "kind_of_order_is_decided_in_this_method": false}, "notes_on_the_results": {"notes": ["Every transition is moved up by 1.43 eV, which makes the least direct gap 2.82 eV, as in HSE06. The band gap in HSE06 is 2.61 eV, and without phonons nothing is absorbed between the two.", "The transition across r²SCAN+U's least direct gap, at the zone-boundary point k = (0.5, 0.5, 0), is forbidden or nearly so: its Kane energy 2|p|²/m is under 0.01 eV. No transition at that point up to 3.0 eV higher has a mean Kane energy of 1 eV.", "Some polarisation reaches 1 per μm at 2.86 eV, and at 3.07 eV all of them do, a spread of 0.21 eV. The first polarisation lies at 36° from c and the last at 23° from a, 87° apart.", "Up to 10 eV, the mean ε₂, smoothed by 0.1 eV, has peaks of 5.3 at 3.5 eV, 2.3 at 6.2 eV and 3.4 at 7.2 eV.", "Sunlight (AM1.5G) offers 4.9 mA/cm² above the band gap of 2.61 eV, of which a film 500 nm thick on a mirror, with no reflection at its front, absorbs 2.5 by direct transitions. With only the radiative loss of a perfect absorber with that gap, a film's efficiency would be 5.2%. That is as uncertain as the absorption near the edge.", "The shift exceeds the gap that it corrects, so the strength of the absorption near the edge is uncertain. Where that absorption is strong, the index is uncertain too, even at long wavelengths. In a magnet one shift for all transitions is crude, and those within an ion's own shell, which colour many such crystals, are missing.", "The remaining notes are on the crystal's structure and ground state.", "The magnetic order is undecided, since the lowest states are too close to rank with confidence."]}, "run_times": {"this_property": ["HSE06 single point with band energies (16 atoms, 32 k-points, bands at 3 k-points, spin-polarised): 81 s on 16 vCPUs (AMD EPYC).", "r²SCAN+U single point with independent-particle optics, 2 runs (16 atoms, 256 k-points, spin-polarised): 3.0 min (1 k-point for the optics, 41 empty bands) and 22 min (66 empty bands, k·p interpolation between the k-points) on 16 vCPUs (AMD EPYC).", "Together these used 7.1 vCPU-hours."]}}